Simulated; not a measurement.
{"formula": "ZrRhPtIn", "space_group": "I-4m2", "property": "electric field gradients and quadrupole couplings", "method": {"name": "r²SCAN", "program": "dft", "known_error": "These runs use's own PAW data, which differ from the ground state's."}, "notes": ["The gradients are for atoms at rest. Vzz is the tensor's principal value of largest size. A coupling is the size of eQVzz/h, for the isotope's tabulated quadrupole moment Q (Stone, IAEA, INDC(NDS)-0833, 2021).", "Spin–orbit coupling is left out, which can move the gradients at and beside Pt and In. In our tests it moved some heavy elements' by next to nothing, and Bi's in Bi₂Se₃ by over half.", "We haven't compared a gradient at Pt with measurement, so the known error doesn't cover it."], "caution": "Some of these results are doubtful; see the notes after them.", "structure": {"cell": {"a": 4.252, "c": 7.645}, "sites": [["Zr", "2a", 0, 0, 0], ["Rh", "2c", 0, 0.5, 0.25], ["Pt", "2d", 0, 0.5, 0.75], ["In", "2b", 0, 0, 0.5]], "relaxed_in": "r²SCAN", "starting_structure": "a calculated one from the Alexandria database"}, "values": {"sites": {"Zr": {"Vzz_1e21_V_per_m2": -1.15, "asymmetry": 0.0, "isotope": "91Zr", "quadrupole_coupling_size_MHz": 4.89, "highest_NQR_line_MHz": 1.47}, "Rh": {"Vzz_1e21_V_per_m2": -6.72, "asymmetry": 0.0}, "Pt": {"Vzz_1e21_V_per_m2": -7.91, "asymmetry": 0.0, "Vzz_axis": "along c"}, "In": {"Vzz_1e21_V_per_m2": 3.04, "asymmetry": 0.0, "isotope": "115In", "quadrupole_coupling_size_MHz": 56.8, "highest_NQR_line_MHz": 9.47}}}, "ground_state": {"method": "r²SCAN", "program": "dft", "energy_above_hull_meV_per_atom": 38, "magnetic_order": "none"}, "notes_on_the_results": {"notes": ["By Löwdin's projections in the DFT code, Pt's d orbitals hold 8.95 electrons, and dxy + dx²−y² − (dxz + dyz)/2 − dz² is −0.05, with z along the axis of Vzz. These counts move charge from anions to cations, so they compare only between sites with like neighbours, and to about 0.03 electron. A positive imbalance makes Vzz more positive, but uneven p orbitals, which aren't counted, often outweigh it.", "The gradient at Pt is what is left of large parts that cancel.", "At Zr, Rh and In, a coarser mesh of k-points may change the gradient by up to a quarter, or by 0.04 × 10²¹ V/m² where it is small."]}, "run_times": {"this_property": ["r²SCAN single point with electric field gradients (4 atoms, 16,000 k-points): 2.1 min on 4 vCPUs (Intel Xeon).", "r²SCAN single point with electric field gradients on a coarser k-mesh as a check (4 atoms, 5,488 k-points): 54 s on 4 vCPUs (Intel Xeon).", "r²SCAN single point (4 atoms, 3,456 k-points): 32 s on 4 vCPUs (AMD EPYC).", "Together these used 14 vCPU-minutes."]}}